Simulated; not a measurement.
{"formula": "CsNbB2O6", "space_group": "Pmn2_1", "property": "relaxed structure and ground state", "method": {"name": "rev-vdW-DF2", "program": "VASP 6.6.1", "in_general": "The crystal is relaxed with density functional theory in VASP, a plane-wave PAW code, using rev-vdW-DF2, a nonlocal van der Waals functional, with spin. DFT starts from a learned potential's guess (PET-MAD or PET-OMat) where that lies near the starting structure, and from the starting structure too where the guess goes far. A few collinear magnetic orders are tried wherever a moment survives, and the relaxation keeps the starting symmetry unless such an order lowers it. All this is at 0 K, for perfectly ordered crystals, without zero-point energy, spin–orbit coupling or a Hubbard U. VASP gives the energies, forces and stresses, and our own optimiser moves the atoms and the cell, with the stress corrected for the finite cutoff."}, "values": {"volume_Å3_per_atom": 14.72, "density_g_per_cm3": 3.87, "formation_energy_eV_per_atom": -2.645, "band_gap_eV": 3.23, "least_direct_gap_eV": 3.42, "magnetic_order": "none"}, "structure": {"cell": {"a": 7.593, "b": 3.981, "c": 9.74}, "sites": [["Cs", "2a", 0, 0.0397, 0], ["Nb", "2a", 0, 0.3695, 0.393], ["B", "4b", 0.1637, 0.5143, 0.681], ["O", "2a", 0, 0.5439, 0.7473], ["O", "2a", 0, 0.9147, 0.3929], ["O", "4b", 0.1777, 0.4235, 0.5469], ["O", "4b", 0.1908, 0.4139, 0.2573]], "relaxed_in": "rev-vdW-DF2", "starting_structure": "a measured one from the Crystallography Open Database", "before_relaxation": {"space_group": "Pmn2_1", "cell": {"a": 7.527, "b": 3.988, "c": 9.717}, "sites": [["Cs", "2a", 0, 0.073, 0], ["Nb", "2a", 0, 0.3852, 0.3913], ["B", "4b", 0.1633, 0.509, 0.6784], ["O", "2a", 0, 0.535, 0.7453], ["O", "2a", 0, 0.94, 0.3904], ["O", "4b", 0.1782, 0.446, 0.5432], ["O", "4b", 0.1902, 0.437, 0.2677]]}}, "measured": ["Measured at an unlisted temperature: a = 7.527 Å, b = 3.988 Å and c = 9.717 Å (Akella and Keszler, Journal of Solid State Chemistry, 1995; COD 1510644). The relaxed volume is 0.9% larger. In the measured cell, the relaxed fractional coordinates put every atom within 0.14 Å of its measured place."], "notes_on_the_results": {"notes": ["Relaxed CsNbB₂O₆: space group Pmn2_1, 20 atoms in the primitive cell, 14.72 Å³ per atom, 3.87 g/cm³", "Neighbours: Cs has 8 O at 3.10 to 3.28 Å [5 more O at 3.79 to 3.86 Å]. Nb has 6 O at 1.81 to 2.17 Å [NbO₆ octahedron, uneven bonds, angles 83 to 96°]. B has 3 O (2 at 1.36 and 1 at 1.41 Å). O1 has 2 B at 1.41 Å (124° apart) and 2 Cs at 3.16 and 3.18 Å. O2 has 2 Nb at 1.81 and 2.17 Å (180° apart). O3 has 1 B at 1.36 Å, 1 Nb at 2.03 Å (B–O–Nb 133°) and 2 Cs at 3.10 and 3.28 Å. O4 has 1 B at 1.36 Å, 1 Nb at 1.97 Å (B–O–Nb 169°) and 1 Cs at 3.26 Å. The shortest Cs–B distance is 3.57 Å, Cs–Cs 3.98 Å and Nb–Nb 3.98 Å.", "DFT ends in this structure both from the starting structure and from a learned potential's guess.", "Formation energy: −2.645 eV per atom, from bcc Cs (space group Im-3m), bcc Nb (space group Im-3m), α-rhombohedral B (space group R-3m) and O₂ molecules.", "Magnetism: no moments survive from a start with parallel spins.", "Band gap (rev-vdW-DF2): 3.23 eV, indirect, from the zone-boundary point k = (0, 0.5, 0) to Γ. The least direct gap is 3.42 eV, at Γ. Here k is in the reciprocal axes of the conventional cell."]}, "run_times": {"this_calculation": ["VASP, rev-vdW-DF2 single point, 3 runs (20 atoms): from 98 s (72 k-points) to 2.6 min (16 k-points, spin-polarised, light settings) on 32 vCPUs, summing to 6.4 min.", "The learned potential PET-OMat, finite-difference Hessian to precondition DFT's relaxation, 2 runs (20 atoms): 9 to 14 s each on 4 vCPUs (AMD EPYC).", "VASP, rev-vdW-DF2 relaxation, 2 runs (20 atoms): 3.3 min (16 k-points, 5 steps) and 4.6 min (12 k-points, 7 steps) on 32 vCPUs.", "VASP, rev-vdW-DF2 single point with band energies (20 atoms, 36 k-points, bands at 103 k-points): 3.5 min on 32 vCPUs (AMD EPYC).", "Together these used 9.5 vCPU-hours."]}}